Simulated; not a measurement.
{"formula": "Hf2Al3Si2", "space_group": "C2/m", "property": "optical response and colour of a metal", "method": {"name": "r²SCAN", "program": "dft", "known_error": "In our tests on 21 metals, its reflectance near 633 nm missed the measured one by 4 percentage points in the median, but by 19 to 28 in copper, TiN and AuAl₂, and in an earlier test by 38 in VN."}, "notes": ["The spectrum is that of independent particles, without local fields or spin–orbit coupling. The free electrons' damping isn't calculated, but taken as 0.1 eV. The transitions between bands are smeared by 0.1 eV, and their lifetimes, which would smooth peaks and dips, are left out.", "A reflectance is a flat surface's at normal incidence, and the colour is that of its mirror reflection in daylight. They and ε are means over polarisations. The film is free-standing and has that mean ε, and the sunlight is AM1.5G. The sphere is far smaller than the wavelength, and a value for a range is a mean over photon energy. The dip is the lowest clear local minimum from 390 to 750 nm, and its place is only rough.", "The lowest plasmon is taken as the first energy at which ε₁ rises through zero with an ε₂ under 2, or under 5 if that zero is sharp. The strongest peak of energy loss can lie far higher. Over 8 eV ε₁ often grazes zero, so the plasmon can be many eV wide, and another zero could have counted. Its energy hasn't been tested against measurement."], "values": {"unscreened_plasma_energy_of_free_electrons_eV": 4.55, "least_unscreened_plasma_energy_over_polarisations_eV": 4.09, "polarisation_of_plasmon_and_onset": "in the direction in which the crystal conducts best", "lowest_plasmon_eV": 17.53, "interband_onset_eV": null, "reflectance_percent": {"450 nm": 54, "550 nm": 52, "633 nm": 55, "650 nm": 55}, "permittivity_at_633_nm": {"ε1": 2.7, "ε2": 24}, "dip_in_reflectance": {"wavelength_nm": 550, "reflectance_percent": 52}, "interband_ε2": {"0.5 eV": 82, "0.75 eV": 55, "1 eV": 37, "1.25 eV": 31, "1.5 eV": 25, "2 eV": 23, "3 eV": 23, "5 eV": 12}, "colour_CIELAB": {"L*": 78, "a*": 2, "b*": -2, "C*": 3}, "sunlight_absorbed_by_an_opaque_piece_percent": 40, "daylight_through_a_10_nm_film_percent": 20, "width_of_hyperbolic_range_eV": 0.0, "absorption_of_a_small_sphere_in_water_um2_per_um3": {"400 to 700 nm": 10, "700 to 1350 nm": 4.9}, "mean_interband_ε2_from_800_to_2500_nm": 43}, "structure": {"cell": {"a": 9.529, "b": 3.832, "c": 6.305, "beta": 97.31}, "sites": [["Hf", "4i", 0.3788, 0, 0.6743], ["Al", "2a", 0, 0, 0], ["Al", "4i", 0.3048, 0, 0.1322], ["Si", "4i", 0.096, 0, 0.6358]], "relaxed_in": "r²SCAN", "starting_structure": "a calculated one from the Alexandria database"}, "ground_state": {"method": "r²SCAN", "program": "dft", "energy_above_hull_meV_per_atom": 76, "magnetic_order": "none"}, "notes_on_the_results": {"notes": ["The free electrons' plasma energy is 4.55 eV (5.3 at 40° from c, 4.2 at 33° from a and 4.1 along b). The plasmon is given for light polarised in the direction in which the crystal conducts best. That polarisation's ε₁ first rises through zero at 1.61 eV, but with an ε₂ of 25 that is too damped to count as a plasmon. The lowest zero that is sharp, or has little loss, is the plasmon at 17.53 eV.", "For light polarised in the direction in which the crystal conducts best, the ε₂ of the transitions between bands is already over 1 at 0.3 eV, the lowest energy that is looked at, so no onset is given. A clear window, in which it stays under 1 just above the plasmon, is looked for only where the plasmon lies under 5 eV.", "At 633 nm, by axis, ε is −1.6 + 23i at 3° from a, 4.8 + 25i nearly perpendicular to the ab plane and 4.8 + 23i along b. Depending on the polarisation, the reflectance runs from 53 to 57%, a contrast of 5 points by the unrounded values.", "The absorption of a small sphere of it in water has no strong, clear peak between 0.5 and 5 eV, but rises to 41 μm² per μm³ by 5 eV. The sphere's plasmon needs ε₁ near −3.5 and a small ε₂.", "From 1.34 eV to 2.05 eV, ε₁ is negative for one polarisation and positive for another, and that is the widest of several such stretches. But to count as hyperbolic it has to be larger in size than ε₂ in both, and no such range is 0.05 eV wide. Within that stretch it comes nearest at 1.49 eV, where ε is −4.0 + 29i along a and 3.4 + 24i along b."]}, "run_times": {"this_property": ["r²SCAN single point with independent-particle optics (7 atoms, 576 k-points, 82 bands, k·p interpolation between the k-points): 2.0 min on 4 vCPUs (Intel Xeon)."]}}